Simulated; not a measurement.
{"formula": "Cu2ZnSiSeS3", "space_group": "Cm", "property": "surface energy and band edges", "of": {"face": "(1 1 0)", "terminations": ["half a plane of Zn, with Se at 0.66 Å beneath it as cut", "half a plane of Zn, with S at 0.67 Å beneath it as cut"]}, "method": {"name": "r²SCAN on a slab, with HSE06 for the band edges that are marked so", "program": "dft", "known_error": "In our tests on ten faces, ionisation energies were on average 0.4 eV off in HSE06 and 0.8 in r²SCAN, and up to 1.1 and 1.7 too low (MgO), and seven faces' affinities 0.3 and 0.4 eV off on average, and up to 0.9 and 1.2; the surface energy is untested."}, "notes": ["The cut leaves half of one plane on each side, and a face that ends in a whole plane can have very different values.", "The cut breaks 4.8 Zn–S (2.35 to 2.37 Å), 3.2 Cu–S (2.28 Å), 3.2 Cu–Se (2.42 Å) and 1.6 Zn–Se (2.45 Å) bonds per nm², for the two new faces together.", "The slab's two sides differ, so its energy and stress are their means, and any pair of numbers is in the order of the terminations.", "The slab is bare and stoichiometric. A learned potential (PET-OMat) chose its cut and starting positions, from which r²SCAN relaxed it, with its middle held. A reconstruction may have been missed.", "The remaining notes are on the crystal's structure and ground state.", "r²SCAN puts Cu's and Ag's filled d levels too high, so such a compound's gap is typically 0.6 to 1.1 eV too narrow, and can close."], "caution": "Some of these results are doubtful; see the notes after them.", "structure": {"cell": {"a": 7.52, "b": 7.457, "c": 6.494, "beta": 125}, "sites": [["Cu", "4b", 0, 0.2341, 0], ["Zn", "2a", 0.4942, 0, 0.4802], ["Si", "2a", 0.9834, 0, 0.4815], ["Se", "2a", 0.3543, 0, 0.7406], ["S", "2a", 0.8759, 0, 0.7255], ["S", "4b", 0.3677, 0.2673, 0.2394]], "relaxed_in": "r²SCAN", "starting_structure": "a calculated one from the Open Quantum Materials Database", "slab": {"atoms": 80, "thickness_A": 23.7, "surface_cell": {"a": 6.49, "b": 9.92, "gamma": 102.7}}}, "values": {"mean_surface_energy_J_per_m2": 0.58, "ionisation_energy_eV": [4.92, 5.26], "electron_affinity_eV": [3.48, 3.82], "ionisation_energy_hse06_eV": [5.5, 5.88], "electron_affinity_hse06_eV": [3.23, 3.61], "mean_tensile_surface_stress_averaged_over_directions_N_per_m": -0.1, "outer_atoms_move_out_from_slab_middle_A": [{"Zn": -1.19}, {"Zn": -1.33}]}, "ground_state": {"method": "r²SCAN", "program": "dft", "energy_above_hull_meV_per_atom": 10, "magnetic_order": "none"}, "notes_on_the_results": {"notes": ["Relaxing moves Zn atoms by up to 1.4 Å, so the values are of a face that has rearranged, and may no longer end as it was cut."]}, "run_times": {"this_property": ["The learned potential PET-OMat, first guess at the structure, which DFT may not use (8 atoms): 8 s on 4 vCPUs (AMD EPYC).", "The learned potential PET-OMat, screening and relaxations of candidate slabs, 3 runs (at most 128 atoms): from 33 s (1 face) to 3.2 min (14 faces) on 16 vCPUs, summing to 4.9 min.", "r²SCAN single point, 9 runs: from 11 s (16 atoms, 72 k-points) to 1.9 min (80 atoms, 12 k-points, cell with vacuum) on 16 vCPUs (AMD EPYC), summing to 6.6 min.", "r²SCAN single point, 5 runs: from 11 s (8 atoms, 80 k-points) to 60 s (24 atoms, 16 k-points, cell with vacuum) on 4 vCPUs (AMD EPYC), summing to 2.3 min.", "r²SCAN relaxation in a fixed cell, 6 runs (cell with vacuum): from 23 s (24 atoms, 16 k-points, 4 steps) to 95 s (80 atoms, 6 k-points, 7 steps) on 16 vCPUs (AMD EPYC), summing to 4.5 min.", "r²SCAN single point with band energies, 3 runs (cell with vacuum): from 57 s (40 atoms, 16 k-points, bands at 20 k-points) to 3.5 min (80 atoms, 12 k-points, bands at 17 k-points) on 16 vCPUs (AMD EPYC), summing to 5.7 min.", "r²SCAN single point with band energies, 2 runs (8 atoms, bands at 1 k-point): 9 s (60 k-points) and 12 s (100 k-points) on 4 vCPUs (AMD EPYC).", "HSE06 single point with band energies (8 atoms, 100 k-points, bands at 3 k-points): 23 s on 16 vCPUs (AMD EPYC).", "HSE06 single point, 3 runs (cell with vacuum): from 4.9 min (24 atoms, 4 k-points) to 26 min (48 atoms, 4 k-points) on 16 vCPUs (AMD EPYC), summing to 36 min.", "Together these used 16 vCPU-hours.", "These runs were for 3 cuts of its faces together."]}}